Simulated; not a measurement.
{"formula": "TcBr4", "space_group": "Pbca", "property": "effective masses", "method": {"name": "r²SCAN+rVV10 without spin–orbit coupling or phonons, as the bare bands' conductivity masses, averaged over each edge's carriers at 300 K", "program": "The DFT code and BoltzTraP2 26.3.1"}, "notes": ["A carrier's mass is the harmonic mean over directions.", "The distance to the next band is the least at one k-point, among the states within 0.1 eV of the edge.", "The moments are held in their order, which a real crystal may have lost at 300 K. Another order, even of nearly the same energy, can halve or double a heavy mass.", "Values are capped at 50 mₑ. A heavier mass is only rough, and the interpolation's noise can make it far too light.", "The remaining notes are on the crystal's structure and ground state.", "Without a U, the gap in r²SCAN+rVV10 of a compound with moments on an open d shell can be several times too narrow.", "r²SCAN+rVV10 can choose the wrong magnetic order, or give one to a crystal that really has none."], "caution": "Some of these results are doubtful; see the notes after them.", "structure": {"cell": {"a": 6.346, "b": 12.217, "c": 14.816}, "sites": [["Tc", "8c", 0.0947, 0.1295, 0.1787], ["Br", "8c", 0.0567, 0.7496, 0.9315], ["Br", "8c", 0.0776, 0.7466, 0.1915], ["Br", "8c", 0.2329, 0.5122, 0.309], ["Br", "8c", 0.2461, 0.0081, 0.0687]], "relaxed_in": "r²SCAN+rVV10", "starting_structure": "a measured one from the Crystallography Open Database"}, "values": {"electron_mass_mₑ": 11, "electron_masses_by_direction_mₑ": {"along a": 6.0, "along c": 16, "along b": 33}, "electron_density_of_states_mass_mₑ": 8.5, "effective_density_of_conduction_states_at_300_K_per_cm3": 6.3e+20, "distance_to_the_next_conduction_band_of_its_spin_eV": 0.0, "hole_mass_mₑ": 20, "hole_masses_by_direction_mₑ": {"along b": 13, "along c": 17, "along a": "over 50"}, "hole_density_of_states_mass_mₑ": 12, "effective_density_of_valence_states_at_300_K_per_cm3": 1.1e+21, "distance_to_the_next_valence_band_of_its_spin_eV": 0.0}, "ground_state": {"method": "r²SCAN+rVV10", "program": "dft", "energy_above_hull_meV_per_atom": 0, "magnetic_order": "antiferromagnetic"}, "notes_on_the_results": {"notes": ["Holes: 13.3 mₑ along b, 17.3 along c and 74 along a, with a harmonic mean of 20.5. Their density-of-states mass, with all bands and valleys, is 12.4 mₑ. At the edge's own wavevector, the next band of its spin lies 0.05 eV lower. Among the states within 0.1 eV of the edge, that vertical distance falls to zero.", "The magnetic cell is twice as large as the crystal's primitive cell. That folds the bands, so the next band can be the same one, brought from another wavevector."], "on_the_method": {"known_error": "We have no test on magnets or on bands as narrow as its electrons' and holes', whose masses depend strongly on the functional, and whose real carriers often hop as small polarons."}}, "run_times": {"this_property": ["r²SCAN+rVV10 single point with band energies, 10 runs (80 atoms, 3×3×3 k-mesh, spin-polarised): from 4.4 min (bands at 12 k-points) to 17 min (bands at 80 k-points) on 16 vCPUs, summing to 2.1 h.", "BoltzTraP2, band interpolation and Boltzmann transport (80 atoms, 102 bands, 56 irreducible k-points): 6 s on 4 vCPUs (AMD EPYC).", "Together these used 33 vCPU-hours."]}}